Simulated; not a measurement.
{"material": "amorphous Si₆₁Sr₁₆Al₁₃Ca₁₀ oxide", "family": "silicate glasses and oxynitrides", "design": {"base": "Si", "second": "Al", "second_percent": 13, "third": "Sr", "third_percent": 16, "fourth": "Ca", "fourth_percent": 10, "nitrogen": 0}, "nominal_atomic_percent": {"Al": 4.86, "Ca": 3.74, "O": 62.62, "Si": 22.8, "Sr": 5.98}, "method": "One cell of this glass, which learned potentials quenched from the melt and DFT then relaxed. One cell's values scatter about the glass's. Springs kept the hot anions from pairing. So fast a quench leaves more disorder than a real glass has, and the composition may really crystallise or unmix. VASP then calculated the cells in r²SCAN+rVV10 at one k-point, without spin. A cell counts as relaxed if no force is over 0.15 eV/Å. A learned potential proposes how the ions follow a strain or a field, and directions in which it slides are pinned. That can leave one cell's modulus a fifth too high. The moduli are Voigt's averages, an upper bound. Neighbours are counted within 1.32 times the cation's usual distance to its three nearest anions, and their means are over the cations. The mean bond length averages each kind of bond's median. The formation energy is from the elements' crystals and molecules, whose runs had their own cutoff and k-meshes, with no correction. The electrons' responses are plain r²SCAN's. The spectrum is of independent electrons on a finer mesh, with the empty bands raised by HSE06's shift. Tauc's line is fitted where α is 30,000 to 200,000 per cm, and no gap is given where it ends well below the cells' lowest transitions. The index is at 633 nm, from ε∞ in a finite field, with that spectrum's dispersion.", "check_against_measurements": {"summary": "Against measurements on dense films and bulk glasses of oxides and oxynitrides, this method's mean error, and its root-mean-square error in a change, were: density 1% low and 5% (45 cases); Young's modulus 18% low and 21% (29 cases); index 1% high and 3% (34 cases); dielectric constant κ 3% low and 37% (76 cases); Tauc gap 13% low and 23% (31 cases, and 1 with no value). Over amorphous materials of all sorts, they were 1% high and 2% for 50 bond lengths, and 1% high and 13% for 53 coordination numbers. No formation energy or thermal conductivity was compared.", "properties": {"density": {"bar": "met", "least_change_taken_as_resolved": "12%"}, "Young's modulus": {"bar": "missed, with an error in a change of 21% (23% among films), against a bar of 11% and 64% for predicting no change", "least_change_taken_as_resolved": "26%"}, "refractive index": {"bar": "missed, with an error in a change of 4.1% among films, against a bar of 3.5% and 19% for predicting no change", "least_change_taken_as_resolved": "7%"}, "dielectric constant κ": {"bar": "missed, with an error in a change of 37% (45% among films), against a bar of 15% and 90% for predicting no change", "least_change_taken_as_resolved": "57%"}, "Tauc gap": {"bar": "missed, with an error in a change of 23%, against a bar of 9% and 39% for predicting no change", "least_change_taken_as_resolved": "26%"}, "mean bond length": {"bar": "missed, with an error in a change of 2.7% among films, against a bar of 2% and 22% for predicting no change", "least_change_taken_as_resolved": "4%"}, "mean coordination number": {"bar": "missed, with an error in a change of 13% (15% among films), against a bar of 10% and 69% for predicting no change", "least_change_taken_as_resolved": "17%"}}}, "atoms_in_the_cell": {"Al": 6, "Ca": 3, "O": 64, "Si": 23, "Sr": 6}, "density_g_per_cm3": 2.843, "youngs_modulus_gpa": 68.682, "mean_coordination": 4.737, "mean_bond_length_angstrom": 1.973, "formation_energy_ev_per_atom": -3.117, "bulk_modulus_gpa": 45.347, "shear_modulus_gpa": 27.526, "failures": [], "structure_from_the_learned_potential": {"cubic_cell_side_angstrom": 11.387, "positions_angstrom": {"Al": [[0.097, 9.499, 10.107], [1.464, 2.647, 8.28], [3.888, 0.958, 7.298], [1.936, 10.295, 5.583], [2.66, 7.715, 3.864], [7.016, 7.114, 2.088]], "Ca": [[7.689, 11.198, 10.844], [8.018, 2.786, 8.855], [4.664, 10.233, 4.367]], "O": [[9.937, 3.49, 5.328], [5.99, 9.03, 7.876], [1.676, 9.173, 9.165], [8.173, 2.843, 3.554], [3.398, 8.799, 7.171], [8.68, 7.774, 1.768], [4.251, 10.852, 8.62], [7.839, 2.096, 6.12], [0.041, 5.368, 6.49], [10.33, 10.004, 3.65], [3.634, 2.688, 6.165], [4.309, 10.24, 0.95], [4.067, 5.737, 10.087], [2.593, 9.405, 4.228], [6.717, 6.069, 0.712], [6.504, 6.815, 6.022], [8.0, 8.966, 6.254], [6.626, 6.214, 3.491], [8.885, 7.189, 10.462], [0.085, 11.182, 9.627], [4.357, 7.671, 0.562], [9.837, 4.02, 7.985], [4.299, 1.357, 0.396], [9.283, 1.301, 10.045], [9.868, 9.444, 11.239], [4.162, 0.576, 2.964], [4.269, 3.119, 9.905], [0.753, 0.124, 5.128], [1.989, 6.957, 11.035], [1.649, 6.927, 7.611], [2.151, 4.25, 8.846], [3.322, 11.363, 5.908], [2.655, 5.041, 5.987], [0.619, 2.86, 6.769], [2.608, 1.4, 8.391], [7.582, 11.292, 7.475], [6.108, 8.668, 2.225], [8.485, 7.007, 7.87], [5.577, 1.413, 7.17], [5.729, 3.542, 0.632], [8.239, 3.928, 1.103], [9.116, 6.825, 5.184], [10.523, 3.153, 2.101], [6.482, 1.642, 10.226], [0.251, 2.481, 9.509], [4.301, 7.207, 4.347], [7.245, 4.551, 10.071], [4.15, 8.203, 9.512], [9.609, 0.911, 4.582], [0.943, 9.287, 6.586], [6.552, 11.336, 5.031], [1.788, 7.559, 2.292], [1.398, 6.949, 4.861], [6.473, 0.185, 1.521], [8.366, 9.356, 8.89], [11.02, 7.227, 0.784], [1.113, 9.338, 0.253], [6.439, 9.119, 11.006], [10.776, 8.124, 9.031], [4.563, 4.661, 7.776], [9.146, 1.275, 1.656], [0.228, 0.867, 2.851], [5.094, 4.782, 5.177], [0.112, 1.244, 0.296]], "Si": [[4.437, 9.314, 8.316], [6.786, 0.83, 6.345], [10.8, 1.58, 1.667], [3.727, 4.419, 9.157], [5.364, 8.989, 0.788], [9.562, 7.97, 0.418], [8.064, 7.302, 6.22], [10.869, 1.211, 10.116], [3.552, 7.181, 10.643], [1.822, 8.57, 7.696], [8.903, 2.345, 4.927], [1.465, 6.073, 6.204], [5.602, 6.276, 4.718], [9.196, 7.961, 9.015], [10.75, 3.871, 6.685], [1.196, 7.85, 0.831], [10.924, 0.013, 4.111], [8.878, 2.894, 2.106], [6.969, 4.533, 0.262], [7.449, 9.711, 7.576], [4.875, 0.318, 1.557], [5.283, 2.39, 10.944], [4.033, 4.225, 6.276]], "Sr": [[2.589, 11.317, 10.372], [6.458, 6.831, 9.634], [7.957, 10.634, 3.165], [10.666, 7.597, 3.69], [2.465, 1.753, 4.322], [0.049, 5.547, 9.257]]}}, "structure_relaxed_by_dft": {"cubic_cell_side_angstrom": 11.311, "positions_angstrom": {"Al": [[0.107, 9.454, 10.038], [1.445, 2.639, 8.199], [3.866, 0.957, 7.284], [1.896, 10.238, 5.571], [2.633, 7.66, 3.852], [6.966, 7.078, 2.076]], "Ca": [[7.667, 11.126, 10.804], [7.886, 2.734, 8.734], [4.623, 10.1, 4.389]], "O": [[9.868, 3.504, 5.222], [5.979, 9.019, 7.794], [1.711, 9.137, 9.136], [8.096, 2.846, 3.447], [3.393, 8.743, 7.115], [8.61, 7.767, 1.781], [4.232, 10.803, 8.591], [7.751, 2.128, 6.015], [0.018, 5.344, 6.503], [10.253, 9.916, 3.64], [3.621, 2.643, 6.175], [4.265, 10.188, 0.938], [4.052, 5.689, 10.052], [2.532, 9.349, 4.208], [6.688, 6.053, 0.686], [6.462, 6.759, 6.014], [7.994, 8.89, 6.176], [6.595, 6.173, 3.476], [8.827, 7.141, 10.401], [0.061, 11.12, 9.497], [4.304, 7.63, 0.585], [9.686, 3.963, 7.898], [4.249, 1.379, 0.458], [9.2, 1.325, 9.966], [9.796, 9.414, 11.166], [4.133, 0.542, 3.006], [4.228, 3.086, 9.862], [0.726, 0.151, 5.125], [1.957, 6.909, 10.951], [1.668, 6.869, 7.606], [2.137, 4.227, 8.773], [3.294, 11.281, 5.901], [2.625, 4.975, 5.96], [0.583, 2.836, 6.699], [2.568, 1.383, 8.36], [7.613, 11.247, 7.379], [6.052, 8.627, 2.241], [8.462, 6.949, 7.816], [5.567, 1.406, 7.174], [5.706, 3.533, 0.662], [8.246, 3.909, 0.988], [9.065, 6.7, 5.136], [10.479, 3.106, 2.045], [6.432, 1.61, 10.193], [0.219, 2.532, 9.428], [4.277, 7.182, 4.34], [7.136, 4.517, 9.946], [4.163, 8.135, 9.442], [9.525, 0.924, 4.504], [0.914, 9.221, 6.576], [6.486, 11.239, 4.999], [1.778, 7.484, 2.287], [1.385, 6.893, 4.854], [6.437, 0.194, 1.539], [8.353, 9.308, 8.812], [10.933, 7.185, 0.799], [1.096, 9.3, 0.277], [6.41, 9.055, 10.944], [10.751, 8.049, 9.003], [4.56, 4.645, 7.737], [9.097, 1.231, 1.587], [0.248, 0.806, 2.798], [5.062, 4.732, 5.136], [0.156, 1.224, 0.244]], "Si": [[4.427, 9.271, 8.262], [6.743, 0.84, 6.288], [10.755, 1.53, 1.616], [3.709, 4.39, 9.109], [5.32, 8.938, 0.792], [9.487, 7.939, 0.425], [8.036, 7.221, 6.176], [10.784, 1.225, 10.002], [3.527, 7.137, 10.577], [1.82, 8.51, 7.673], [8.822, 2.366, 4.827], [1.452, 6.025, 6.204], [5.57, 6.232, 4.701], [9.168, 7.908, 8.959], [10.633, 3.849, 6.619], [1.186, 7.801, 0.833], [10.844, 0.01, 4.082], [8.83, 2.86, 2.013], [6.927, 4.521, 0.225], [7.453, 9.666, 7.49], [4.837, 0.319, 1.59], [5.243, 2.377, 10.909], [4.016, 4.186, 6.249]], "Sr": [[2.566, 11.272, 10.358], [6.413, 6.784, 9.494], [7.896, 10.484, 3.149], [10.61, 7.53, 3.665], [2.456, 1.756, 4.301], [11.301, 5.412, 9.26]]}}, "run_times": ["melt and quench on the learned potential PET-MAD-S 1.6 (with VASP's single points, to correct its pressure), 6 runs (99 to 104 atoms): 5,470 to 5,700 s each on 4 vCPUs (AMD EPYC).", "r²SCAN+rVV10 relaxation in VASP, 6 runs (99 to 104 atoms): 271 to 753 s each on 16 vCPUs (AMD EPYC, Intel Xeon).", "r²SCAN response to a field in VASP, 4 runs (99 to 104 atoms): 961 to 2,027 s each on 16 vCPUs (AMD EPYC, Intel Xeon).", "r²SCAN+rVV10 force constants in VASP, 4 runs (99 to 104 atoms): 400 to 752 s each on 16 vCPUs (AMD EPYC, Intel Xeon).", "r²SCAN+rVV10 elastic constants in VASP, 6 runs (99 to 104 atoms): 720 to 1,165 s each on 16 vCPUs (AMD EPYC, Intel Xeon).", "HSE06 levels in VASP, 4 runs (99 to 104 atoms): 158 to 287 s each on 16 vCPUs (AMD EPYC, Intel Xeon).", "r²SCAN optical spectrum in VASP, 4 runs (99 to 104 atoms): 430 to 500 s each on 16 vCPUs (Intel Xeon).", "r²SCAN response to a field in VASP (again, by damped steps, as the Born charges had missed their sum rule) (102 atoms): 1,321 s on 16 vCPUs (Intel Xeon)."]}